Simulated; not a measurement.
{"film": "amorphous In–Ga–Zn oxide (In:Ga:Zn = 4:2:3)", "defect": "an oxygen vacancy", "series": "Oxygen vacancies in amorphous In–Ga–Zn oxide (In:Ga:Zn = 4:2:3), from site to site", "method": "Plane-wave PAW DFT in our DFT code, at the one k-point (¼, ¼, ¼) and at the film's own fixed lattice. r²SCAN found the structures, with the middle of a smooth cutoff at 330 eV in the searches and then at 540 eV. HSE06, DD-PBE0 and HISS are single points at those structures, at 510 eV. DD-PBE0 has 1/ε∞ = 0.267 of exact exchange, by the film's calculated ε∞, and HISS is a double range-separated hybrid. An even number of electrons was relaxed without spin, and then tested for a lower magnetic state in r²SCAN, but in the hybrids only at saddles with a narrow gap. \"HSE06, relaxed\" is no single point, but has each structure converged again in HSE06. At each charge DFT relaxed starting structures about the site, and for a full shell that stayed there a learned potential proposed more. The lowest form at the site was taken, which needn't be the lowest in the cell. Where hops were searched, it then settled, step by step, into any lower minimum that it reaches with its electrons kept, either over less than 0.2 eV or, if that minimum is no hop away, by a way no higher than its lowest hop. Values are for the settled form unless they say otherwise. A vacancy lies at that O site of the perfect film which is left over when all O are matched to those by the least movement, so it can move while trapped electrons stay on some of the same metals. An ionised one often settles at another site, and its main level then includes that move. Annealing, which wasn't done, would let an ionised one find lower sites and the glass close up further about it, and so raise its levels. A formation energy has the Fermi level at the conduction edge, counts O from ½O₂ and H from ½H₂ at rest, and has Kumagai and Oba's correction for a charge's images. A level (q/q′) is the Fermi level at which those charges tie. Levels are counted from the same method's conduction edge in the perfect cell, with its atoms at rest, so a negative one is in the gap and a positive one in the band. That edge is at Γ, from a 2×2×2 mesh. Electrons that spread over more than a quarter of the atoms are the band's, and give no value. Atoms' shares and charges, lengths and harmonic wavenumbers are r²SCAN's. A free energy adds the ideal gas and three modes for each atom that comes or goes, and no other change in the film's vibrations or edges. To see whether the glass itself had relaxed, each full shell's form was undone, with any missing O put back in the best of up to 25 holes. A form one hop away wasn't, and may include such a gain. It's the end of one of the lowest few hops, and others may end lower. In, Ga and Zn count as bonded to O within 2.65, 2.35 and 2.5 Å, and to H within 2.45, 2.2 and 2.25. A bond to O is broken or made if it passes that by 0.15 Å on both sides. Coordinates are in Å from the O, the vacant site, the H or the middle of two H.", "film's_making": "The film is modelled by 6 cubic, periodic and stoichiometric cells of 168 atoms, with no surface and no hydrogen of their own. A learned potential cooled each from a melt, at 10 K/ps from 1,900 to 700 K, at no pressure. 2 more of this film's cells were dropped for beginning to crystallise. r²SCAN relaxed the cells to zero pressure, though a cube keeps a shear stress of about 1 GPa, and aged them: it put a vacancy (neutral, and +2) or a proton at each O, or a hydride beside each metal atom, relaxed, undid that and relaxed again, and kept any form that was over 0.04 eV lower with no O–O or metal–metal bond. A wider search can still find lower ones. A sputtered or ALD film isn't made so, and its structure may differ.", "known_errors": "At 34 sites r²SCAN's search was repeated with twice the effort and another seed. Of their 60 forms, 49 kept their energy within 0.05 eV. Seven came out lower, by up to 0.4 eV (about 30% of r²SCAN's gap), and four higher, by up to 0.75. Forms in five compositions were relaxed again in cells eight times as large, in r²SCAN at the lower cutoff and with no new search. Some bare vacancies then gave their electrons to the band, and fell by 0.4 to 1.5 eV (30% of r²SCAN's gap or more), so the small cell can hold forms that a film wouldn't. They were all three neutral ones whose filled level lay within 0.3 eV of the conduction edge, three of 13 from there to 0.7, and seven of nine at +1 within 0.6, but none of 13 deeper forms. With electrons kept at the defect, 39 levels moved by 0.05 eV (root mean square; 4% of that gap), and 81 formation energies by 0.06, but 20 others, in which more than five atoms move over 0.5 Å, by 0.18 (15%). At the same structures, 16 r²SCAN levels differed in VASP by 0.04 eV, and 40 formation energies by 0.07 (root mean squares; 3 and 5% of the gap). From each method's conduction edge, 29 levels lay on average 0.57 eV higher in r²SCAN than in the RPA with G₀W₀'s edge, and 0.40 higher in HSE06 (19 and 14% of G₀W₀'s gap). DD-PBE0's and HISS's differed from the RPA's by 2 and 5% of it (root mean squares), though their gaps are 17% wider. Where the ionised vacancy barely stays at its site, how far it settles depends on the search. ", "lab_check": "We found no measured thermodynamic level or formation energy of this defect in an amorphous film, so those and their trends with composition are unchecked. In crystalline ZnO, each method makes the vacancy deep, with no stable +1 charge, as is observed. Its filled level's depth there was 32% (1.0 eV) less than its absorption peak's energy in HSE06, which misses our bar of 0.8 eV, and 9 to 11% less in DD-PBE0 and HISS. With no bar set, 53 neutral vacancies' filled levels in amorphous InGaZnO₄ were compared with the mean optical depths of states in two sorts of transistor, which were put down to vacancies only by comparison with DFT. On average HSE06's were 17 and 31% too shallow, DD-PBE0's 36 and 13% too deep, and HISS's within 15%. HSE06's gap of amorphous InGaZnO₄ is 21% under measured ones, and DD-PBE0's and HISS's are 8 to 9% over.", "cell": {"atoms": "In32 Ga16 Zn24 O96", "side_Å": 13.03, "film's_density_g/cm³": 6.04}, "site": "cell 6, site 136 (InGaZn), an O that was chosen at random, apart from its cell's others", "that_O_in_the_perfect_film": {"its_metals_(and_how_many_O_each_has)": "Ga at 1.80 Å (4 O), Zn at 2.01 Å (4 O), In at 2.06 Å (5 O)", "Bader_charge_e": -1.3, "electron's_potential_energy_over_the_mean_at_O_eV": -0.19, "atoms_within_3.5_Å_xyz": "O 0.00 0.00 0.00; Ga -1.76 0.36 0.09; Zn 0.44 -1.22 -1.54; In 1.40 0.44 1.45; O 1.31 1.65 -1.97; O -2.60 -0.98 -0.80; O -0.24 -2.83 -0.64; O -2.06 2.08 -0.56; O 2.14 -1.59 1.47; In -0.18 2.92 -1.16; O 0.12 1.64 2.73; O -2.65 0.63 1.70; O 2.80 1.58 0.49; Zn 0.82 -2.96 1.12; O 2.36 -1.47 -1.78"}, "cell's_gap_eV": {"r²SCAN": 1.01, "HSE06": 2.14, "DD-PBE0": 3.0, "HISS": 3.04, "HSE06, relaxed": 2.21}, "calculated_static_permittivity_in_the_correction": 13.1, "charges": [{"charge": "+2", "starting_structures": "28, of which 6 went to another place or bonding", "film's_change": {"furthest_move": "Ga by 1.41 Å", "move_over_0.5_Å": "2 Ga, 3 O and 1 In", "bonds_broken": "4 In–O, 2 Ga–O and 1 Zn–O", "bonds_made": "1 In–O, 3 Ga–O and 1 Zn–O"}, "atoms_within_3.5_Å_xyz": "O 1.62 -1.37 0.55; Zn 0.63 -1.45 -1.51; In 1.56 0.41 1.53; Ga -1.83 0.34 -1.35; O -1.69 1.92 -0.47; O -0.57 -0.32 -2.57; O 1.32 1.77 -1.88; O -0.38 -2.84 -0.70; O -2.80 -0.97 -0.61; O 0.28 1.43 2.82; O -2.61 0.49 1.87; O 2.76 1.70 0.55; Zn 0.77 -3.04 1.09; In -0.14 3.14 -1.16", "formation_energy_eV": {"r²SCAN": 4.19, "HSE06": 4.41, "DD-PBE0": 5.19, "HISS": 5.56, "HSE06, relaxed": 4.47}, "of_which_the_images'_correction_in_r²SCAN_eV": 0.29, "a_lower_form_one_hop_away": {"hop": "the vacancy moves", "barrier_in_r²SCAN_eV": 0.91, "formation_energy_eV": {"r²SCAN": 2.55, "HSE06": 2.84, "DD-PBE0": 3.61, "HISS": 3.92, "HSE06, relaxed": 2.94}, "notes": ["This site's list of hops leaves it out, as its search keeps only one for each place and each highest saddle.", "As an exception, this one was undone too, in r²SCAN at the lower cutoff, which showed no gain of the film's own of over 0.05 eV."]}}, {"charge": "+1", "starting_structures": "5, of which 1 gave electrons to the conduction band", "trapped_electrons": "weren't traced to particular atoms", "film's_change": {"furthest_move": "Zn by 0.42 Å", "bonds_made": "1 Ga–O and 1 Zn–O"}, "trapped_electrons'_Kohn–Sham_level_eV": {"HISS": -2.71}, "formation_energy_eV": {"r²SCAN": 4.27, "HSE06": 4.46, "DD-PBE0": 4.89, "HISS": 5.36, "HSE06, relaxed": 4.51}, "of_which_the_images'_correction_in_r²SCAN_eV": 0.12}, {"charge": "0", "starting_structures": "31, of which 3 gave electrons to the conduction band", "trapped_electrons": {"in_a_bond_whose_level_is_mixed_with_r²SCAN's_highest_valence_state,_or_lies_under_it": "In with 4 O (and gains 0.57 e), Ga with 3 O (and gains 0.62 e)", "closest_of_those_metals": "In–Ga at 2.69 Å, against 3.45 in the perfect film"}, "film's_change": {"furthest_move": "O by 0.66 Å", "move_over_0.5_Å": "2 O", "bonds_made": "2 Ga–O and 1 Zn–O"}, "atoms_within_3.5_Å_xyz": "Ga -1.43 0.35 0.28; In 1.08 0.37 1.25; Zn 0.54 -1.39 -1.75; O -2.37 -0.91 -0.70; O 1.18 1.48 -1.88; O -1.93 2.00 -0.50; O -0.16 -2.76 -0.63; O 2.09 -1.62 1.41; O 2.82 1.25 0.51; O -2.62 0.64 1.73; In -0.18 2.99 -1.17; O 2.46 -1.27 -1.80; Zn 0.85 -3.08 1.16; O -0.03 2.16 2.63", "trapped_electrons'_Kohn–Sham_level_eV": {"HSE06": -2.04, "DD-PBE0": -2.86, "HISS": -2.73, "HSE06, relaxed": -2.1}, "formation_energy_eV": {"r²SCAN": 3.32, "HSE06": 3.21, "DD-PBE0": 3.26, "HISS": 3.71, "HSE06, relaxed": 3.23}}], "level_(+2/0)_from_the_conduction_edge_eV": {"r²SCAN": -0.43, "HSE06": -0.6, "DD-PBE0": -0.97, "HISS": -0.93, "HSE06, relaxed": -0.62}, "that_level_with_the_lower_forms_one_hop_away_eV": {"r²SCAN": 0.39, "HSE06": 0.19, "DD-PBE0": -0.18, "HISS": -0.1, "HSE06, relaxed": 0.14}, "stable_charge_at_the_conduction_edge,_before_any_hop": {"r²SCAN": "0", "HSE06": "0", "DD-PBE0": "0", "HISS": "0", "HSE06, relaxed": "0"}, "those_methods_agree_on_it": true, "levels_with_every_charge_at_the_chosen_site_eV": {"(+2/+1)": {"r²SCAN": 0.07, "HSE06": 0.05, "DD-PBE0": -0.3, "HISS": -0.2, "HSE06, relaxed": 0.04}, "(+1/0)": {"r²SCAN": -0.94, "HSE06": -1.25, "DD-PBE0": -1.63, "HISS": -1.65, "HSE06, relaxed": -1.28}}, "correlation_energy_U_there,_the_second_electron's_level_less_the_first's_eV": {"r²SCAN": -1.02, "HSE06": -1.3, "DD-PBE0": -1.33, "HISS": -1.44, "HSE06, relaxed": -1.31}, "notes": ["At charge +1, the program warns of unconfirmed_state in r²SCAN, HSE06, DD-PBE0, HISS and relaxed HSE06.", "In r²SCAN, HSE06 and relaxed HSE06, the other charge is the stable one after that hop."], "note_on_the_runs": "A run of rough relaxations has up to four, with the time of all and the steps of the longest.", "run_times": ["rough r²SCAN relaxations of a search, in our DFT code, 34 runs (167 to 168 atoms): 51 to 683 s each on 8 vCPUs (AMD EPYC, Intel Xeon).", "relaxations with a learned potential, and not DFT, 2 runs (167 atoms): 4 to 14 s each on one shared H100.", "r²SCAN relaxation and single point, in our DFT code, 6 runs (167 to 168 atoms): 203 to 2,351 s each on 8 vCPUs (AMD EPYC, Intel Xeon).", "single points in HSE06, DD-PBE0, HISS, with the search for lower states, in our DFT code, 3 runs (167 to 168 atoms): 37 to 53 s each on one H200.", "HSE06 relaxation and single point, in our DFT code, 2 runs (167 atoms): 22 to 30 s each on one H200.", "rough r²SCAN relaxations of a search, in our DFT code, 11 runs (167 to 168 atoms): 131 to 1,812 s each on 4 vCPUs (AMD EPYC, Intel Xeon).", "single points in HSE06, DD-PBE0, HISS, with the search for lower states, in our DFT code, 2 runs (167 atoms): 61 to 220 s each on one H100.", "HSE06 relaxation and single point, in our DFT code, 3 runs (167 to 168 atoms): 23 to 102 s each on one H100.", "the molecule O₂ in each method, in our DFT code (2 atoms): 291 s on 8 vCPUs (AMD EPYC).", "r²SCAN force constants by finite differences, in our DFT code (168 atoms): 229 s on 8 vCPUs (AMD EPYC).", "r²SCAN saddle search and single point, in our DFT code (167 atoms): 367 s on 8 vCPUs (AMD EPYC).", "single points in r²SCAN, HSE06, DD-PBE0, HISS, with the search for lower states, in our DFT code (168 atoms): 136 s on one H200.", "single points in HSE06, with the search for lower states, in our DFT code (168 atoms): 36 s on one H200."]}